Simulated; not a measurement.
{"formula": "Ni2Pt2Zn3", "space_group": "C2/m", "property": "plasma frequency and Fermi velocity", "method": {"name": "r²SCAN", "program": "The DFT code and BoltzTraP2 26.3.1", "known_error": "In our tests on 28 metals, its plasma frequencies missed the measured ones by 13% in the median and were mostly too high, most of all in the magnets Fe and FeSn, at 1.7 and 2.6 times the measured."}, "notes": ["BoltzTraP2 interpolated the bands from 4888 irreducible k-points. The sums over the Fermi surface are at 300 K, without spin–orbit coupling. The plasma frequency is Drude's, unscreened. All electrons are taken to have one mean free path λ, which isn't calculated. Correlations that make electrons heavier are left out."], "values": {"plasma_frequency_eV": 5.07, "rms_fermi_velocity_1e5_m_per_s": 4.9, "resistivity_times_mean_free_path_1e-16_ohm_m2": 10.7, "lowest_plasma_frequency_eV": 4.65, "highest_plasma_frequency_eV": 5.63, "resistivity_times_mean_free_path_along_best_axis_1e-16_ohm_m2": 9.39, "resistivity_times_mean_free_path_along_worst_axis_1e-16_ohm_m2": 12.1}, "structure": {"cell": {"a": 8.065, "b": 3.843, "c": 5.976, "beta": 100.11}, "sites": [["Ni", "4i", 0.1378, 0, 0.4297], ["Pt", "4i", 0.2958, 0, 0.8443], ["Zn", "2a", 0, 0, 0], ["Zn", "4i", 0.4177, 0, 0.3001]], "relaxed_in": "r²SCAN", "starting_structure": "a calculated one from the Alexandria database"}, "ground_state": {"method": "r²SCAN", "program": "dft", "energy_above_hull_meV_per_atom": 95, "magnetic_order": "none"}, "notes_on_the_results": {"notes": ["The plasma frequency is 5.63 eV at 17° from the normal to the bc plane, 4.87 at 17° from c and 4.65 along b, with a root mean square of 5.07. On their own k-mesh, these sums have 0.53 states per eV and atom at the Fermi level.", "The resistivity times λ is 9.39 × 10⁻¹⁶ Ω m² at 5° from [101], 10.9 at 22° from [10−1] and 12.1 along b, with a harmonic mean of 10.7."]}, "run_times": {"this_property": ["r²SCAN single point with band energies, 9 runs (7 atoms, 576 k-points): from 10 s (bands at 320 k-points) to 33 s (bands at 1,640 k-points) on 16 vCPUs (AMD EPYC), summing to 2.6 min.", "BoltzTraP2, band interpolation and Boltzmann transport, 3 runs (7 atoms, 5 bands): from 15 s (218 irreducible k-points) to 23 s (1,640 irreducible k-points) on 4 vCPUs (Intel Xeon), summing to 53 s.", "BoltzTraP2, band interpolation and Boltzmann transport (7 atoms, 5 bands, 4,888 irreducible k-points): 65 s on 32 vCPUs (AMD EPYC).", "Together these used 80 vCPU-minutes."]}}